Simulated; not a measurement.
{"formula": "TlSb", "space_group": "C2/m", "property": "optical response and colour of a metal", "method": {"name": "r²SCAN+rVV10", "program": "dft", "known_error": "In our tests on 21 metals, its reflectance near 633 nm missed the measured one by 4 percentage points in the median, but by 19 to 28 in copper, TiN and AuAl₂, and in an earlier test by 38 in VN."}, "notes": ["The spectrum is that of independent particles, without local fields or spin–orbit coupling. The free electrons' damping isn't calculated, but taken as 0.1 eV. The transitions between bands are smeared by 0.1 eV, and their lifetimes, which would smooth peaks and dips, are left out.", "A reflectance is a flat surface's at normal incidence, and the colour is that of its mirror reflection in daylight. They and ε are means over polarisations. The film is free-standing and has that mean ε, and the sunlight is AM1.5G. The sphere is far smaller than the wavelength, and a value for a range is a mean over photon energy.", "The lowest plasmon is taken as the first energy at which ε₁ rises through zero with an ε₂ under 2, or under 5 if that zero is sharp. The strongest peak of energy loss can lie far higher. Over 8 eV ε₁ often grazes zero, so the plasmon can be many eV wide, and another zero could have counted. Its energy hasn't been tested against measurement."], "structure": {"cell": {"a": 12.651, "b": 4.065, "c": 5.167, "beta": 108.51}, "sites": [["Tl", "4i", 0.0994, 0, 0.315], ["Sb", "4i", 0.3304, 0, 0.1339]], "relaxed_in": "r²SCAN+rVV10", "starting_structure": "a calculated one from the Alexandria database"}, "values": {"unscreened_plasma_energy_of_free_electrons_eV": 4.06, "least_unscreened_plasma_energy_over_polarisations_eV": 3.06, "polarisation_of_plasmon_and_onset": "in the direction in which the crystal conducts best", "lowest_plasmon_eV": 11.78, "interband_onset_eV": null, "reflectance_percent": {"450 nm": 61, "550 nm": 58, "633 nm": 55, "650 nm": 54}, "permittivity_at_633_nm": {"ε1": 14, "ε2": 30}, "interband_ε2": {"0.5 eV": 5.3, "0.75 eV": 12, "1 eV": 16, "1.25 eV": 21, "1.5 eV": 23, "2 eV": 31, "3 eV": 23, "5 eV": 5.0}, "colour_CIELAB": {"L*": 81, "a*": -1, "b*": -2, "C*": 2}, "sunlight_absorbed_by_an_opaque_piece_percent": 45, "daylight_through_a_10_nm_film_percent": 13, "width_of_hyperbolic_range_eV": 0.0, "absorption_of_a_small_sphere_in_water_um2_per_um3": {"400 to 700 nm": 9.0, "700 to 1350 nm": 3.8}, "mean_interband_ε2_from_800_to_2500_nm": 16}, "ground_state": {"method": "r²SCAN+rVV10", "program": "dft", "energy_above_hull_meV_per_atom": 31, "magnetic_order": "none"}, "notes_on_the_results": {"notes": ["The free electrons' plasma energy is 4.06 eV (4.6 along b, 4.4 at 33° from c and 3.1 at 14° from a). The plasmon is given for light polarised in the direction in which the crystal conducts best. That polarisation's ε₁ first rises through zero at 0.76 eV, but with an ε₂ of 14 that is too damped to count as a plasmon. The lowest zero that is sharp, or has little loss, is the plasmon at 11.78 eV.", "Up to 8 eV, the mean ε₂ of the transitions between bands has a local peak of 32 at 2.1 eV. For light polarised in the direction in which the crystal conducts best, the ε₂ of the transitions between bands is already over 1 at 0.3 eV, the lowest energy that is looked at, so no onset is given. A clear window, in which it stays under 1 just above the plasmon, is looked for only where the plasmon lies under 5 eV.", "At 633 nm, depending on the polarisation, the reflectance runs from 52 to 59%, a contrast of 7 points.", "The absorption of a small sphere of it in water has no strong, clear peak between 0.5 and 5 eV, but rises to 86 μm² per μm³ by 5 eV. The sphere's plasmon needs ε₁ near −3.5 and a small ε₂.", "From 2.34 eV to 2.90 eV, ε₁ is negative for one polarisation and positive for another, and that is the widest of several such stretches. But to count as hyperbolic it has to be larger in size than ε₂ in both, and no such range is 0.05 eV wide. Within that stretch it comes nearest at 2.58 eV, where ε is −5.7 + 27i at 11° from c and 4.9 + 24i at 30° from a."]}, "run_times": {"this_property": ["r²SCAN+rVV10 single point with independent-particle optics (4 atoms, 540 k-points, 270-point k-mesh for the optics, 64 bands, k·p interpolation between the k-points): 30 s on 4 vCPUs (AMD EPYC)."]}}